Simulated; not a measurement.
{"formula": "MgMn6Nb4O18", "space_group": "P3", "property": "electric field gradients and quadrupole couplings", "method": {"name": "r²SCAN+U (U = 1.7 eV on Mn)", "program": "dft", "known_error": "In our tests on 74 crystals, none a known magnet or with a U, 83 quadrupole couplings lay typically 10% from the measured ones, but small ones can be far off, and in four salts with nearly degenerate d orbitals Fe's Mössbauer splittings were mostly 1.6 to 3 times too large."}, "notes": ["The gradients are for atoms at rest. Vzz is the tensor's principal value of largest size. A coupling is the size of eQVzz/h, for the isotope's tabulated quadrupole moment Q (Stone, IAEA, INDC(NDS)-0833, 2021). A site's number counts its element's sites in the structure's order.", "The gradients are those of the magnetic state, whose order, uneven filling of the orbitals or slight distortion can give a site a gradient or an asymmetry that the structure's symmetry forbids. Where it makes a site's atoms differ, the largest is given. An NQR line leaves out the hyperfine field of that order, which would split it.", "The remaining notes are on the crystal's structure and ground state.", "In our tests on oxides of divalent Mn or Ni, the gap in r²SCAN with a U was mostly too narrow, by up to 1.8 eV.", "r²SCAN+U can choose the wrong magnetic order, or give one to a crystal that really has none."], "caution": "The crystal's structure or ground state is in some doubt; see the notes after the results.", "structure": {"cell": {"a": 5.217, "c": 14.501}, "sites": [["Mg", "1a", 0, 0, 0.0111], ["Mn", "1a", 0, 0, 0.2149], ["Mn", "1a", 0, 0, 0.6998], ["Mn", "1b", "1/3", "2/3", 0.1955], ["Mn", "1b", "1/3", "2/3", 0.5133], ["Mn", "1b", "1/3", "2/3", 0.7094], ["Mn", "1b", "1/3", "2/3", 0.9198], ["Nb", "1c", "2/3", "1/3", 0.0577], ["Nb", "1c", "2/3", "1/3", 0.3393], ["Nb", "1c", "2/3", "1/3", 0.5519], ["Nb", "1c", "2/3", "1/3", 0.8446], ["O", "3d", -0.0127, 0.3093, 0.1083], ["O", "3d", 0.0237, 0.6583, 0.6069], ["O", "3d", 0.3458, 0.0109, 0.7835], ["O", "3d", 0.3596, 0.3429, 0.2792], ["O", "3d", 0.3727, 0.3115, 0.9497], ["O", "3d", 0.4223, 0.0165, 0.4555]], "relaxed_in": "r²SCAN+U (U = 1.7 eV on Mn)", "starting_structure": "a calculated one from the Materials Project"}, "values": {"sites": {"Mg": {"Vzz_1e21_V_per_m2": 0.55, "asymmetry": 0.0, "isotope": "25Mg", "quadrupole_coupling_size_MHz": 2.64, "highest_NQR_line_MHz": 0.792}, "Mn1": {"Vzz_1e21_V_per_m2": 1.33, "asymmetry": 0.0, "isotope": "55Mn", "quadrupole_coupling_size_MHz": 10.6, "highest_NQR_line_MHz": 3.19}, "Mn2": {"Vzz_1e21_V_per_m2": -0.73, "asymmetry": 0.0, "isotope": "55Mn", "quadrupole_coupling_size_MHz": 5.81, "highest_NQR_line_MHz": 1.74}, "Mn3": {"Vzz_1e21_V_per_m2": -0.41, "asymmetry": 0.0, "isotope": "55Mn", "quadrupole_coupling_size_MHz": 3.29, "highest_NQR_line_MHz": 0.987}, "Mn4": {"Vzz_1e21_V_per_m2": 0.92, "asymmetry": 0.0, "isotope": "55Mn", "quadrupole_coupling_size_MHz": 7.36, "highest_NQR_line_MHz": 2.21}, "Mn5": {"Vzz_1e21_V_per_m2": -0.23, "asymmetry": 0.0, "isotope": "55Mn", "quadrupole_coupling_size_MHz": 1.83, "highest_NQR_line_MHz": 0.549}, "Mn6": {"Vzz_1e21_V_per_m2": 11.0, "asymmetry": 0.0, "isotope": "55Mn", "quadrupole_coupling_size_MHz": 87.5, "highest_NQR_line_MHz": 26.3}, "Nb1": {"Vzz_1e21_V_per_m2": 9.61, "asymmetry": 0.0, "Vzz_axis": "along c", "isotope": "93Nb", "quadrupole_coupling_size_MHz": 74.3, "highest_NQR_line_MHz": 12.4}, "Nb2": {"Vzz_1e21_V_per_m2": 0.26, "asymmetry": 0.0, "Vzz_axis": "along c", "isotope": "93Nb", "quadrupole_coupling_size_MHz": 2.05, "highest_NQR_line_MHz": 0.341}, "Nb3": {"Vzz_1e21_V_per_m2": 7.53, "asymmetry": 0.0, "Vzz_axis": "along c", "isotope": "93Nb", "quadrupole_coupling_size_MHz": 58.3, "highest_NQR_line_MHz": 9.71}, "Nb4": {"Vzz_1e21_V_per_m2": 1.45, "asymmetry": 0.0, "Vzz_axis": "along c", "isotope": "93Nb", "quadrupole_coupling_size_MHz": 11.2, "highest_NQR_line_MHz": 1.87}, "O1": {"Vzz_1e21_V_per_m2": -2.73, "asymmetry": 0.65, "isotope": "17O", "quadrupole_coupling_size_MHz": 1.69, "highest_NQR_line_MHz": 0.473}, "O2": {"Vzz_1e21_V_per_m2": 3.96, "asymmetry": 0.49, "isotope": "17O", "quadrupole_coupling_size_MHz": 2.45, "highest_NQR_line_MHz": 0.704}, "O3": {"Vzz_1e21_V_per_m2": -3.16, "asymmetry": 0.52, "isotope": "17O", "quadrupole_coupling_size_MHz": 1.96, "highest_NQR_line_MHz": 0.561}, "O4": {"Vzz_1e21_V_per_m2": -2.61, "asymmetry": 0.51, "isotope": "17O", "quadrupole_coupling_size_MHz": 1.62, "highest_NQR_line_MHz": 0.463}, "O5": {"Vzz_1e21_V_per_m2": -2.81, "asymmetry": 0.72, "isotope": "17O", "quadrupole_coupling_size_MHz": 1.74, "highest_NQR_line_MHz": 0.482}, "O6": {"Vzz_1e21_V_per_m2": 8.22, "asymmetry": 0.24, "isotope": "17O", "quadrupole_coupling_size_MHz": 5.09, "highest_NQR_line_MHz": 1.51}}}, "ground_state": {"method": "r²SCAN+U", "program": "dft", "energy_above_hull_meV_per_atom": 86, "magnetic_order": "ferrimagnetic", "kind_of_order_is_decided_in_this_method": false}, "notes_on_the_results": {"notes": ["By Löwdin's projections, Nb1's d orbitals hold 3.10 electrons, and dxy + dx²−y² − (dxz + dyz)/2 − dz² is +0.09, with z along the axis of Vzz; Nb3's d orbitals hold 3.04 electrons, and dxy + dx²−y² − (dxz + dyz)/2 − dz² is +0.05, with z along the axis of Vzz; Nb4's d orbitals hold 3.08 electrons, and dxy + dx²−y² − (dxz + dyz)/2 − dz² is +0.01, with z along the axis of Vzz. These counts move charge from anions to cations, so they compare only between sites with like neighbours, and to about 0.03 electron. A positive imbalance makes Vzz more positive, but uneven p orbitals, which aren't counted, often outweigh it.", "The remaining notes are on the crystal's structure and ground state.", "The crystal's relaxation moved far from the starting structure.", "The magnetic order is undecided, since the lowest states are too close to rank with confidence."]}, "run_times": {"this_property": ["r²SCAN+U single point with electric field gradients (29 atoms, 150 k-points, spin-polarised): 2.4 min on 16 vCPUs (Intel Xeon).", "r²SCAN+U single point (29 atoms, 150 k-points, spin-polarised): 52 s on 16 vCPUs (AMD EPYC).", "Together these used 52 vCPU-minutes."]}}